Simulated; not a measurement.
{"formula": "KNiAsO4·H2O", "space_group": "Pmn2_1", "property": "Bader charges", "method": {"name": "r²SCAN+U (U = 2.4 eV on Ni), with Bader's analysis of the density", "program": "our DFT code", "known_error": "In our tests on over 100 crystals, our DFT code's and VASP's mean charges of an element differed by 0.01 e in the median, and by about 0.3 e at most, in perchlorates, where our DFT code's match a calculation with all the electrons."}, "notes": ["A Bader charge is not an oxidation state: in a salt it's usually smaller, and in an alloy it also counts how the atoms share the space.", "Our own script averages the atoms' charges, and gives any maximum of the density on a bond between two like atoms of a non-metal or metalloid to those atoms.", "The remaining notes are on the crystal's structure and ground state.", "In our tests on oxides of divalent Mn or Ni, the gap in r²SCAN with a U was mostly too narrow, by up to 1.8 eV.", "r²SCAN+U can choose the wrong magnetic order, or give one to a crystal that really has none."], "structure": {"cell": {"a": 5.641, "b": 8.417, "c": 4.838}, "sites": [["K", "2a", 0, 0.0471, 0], ["Ni", "2a", 0, 0.4864, 0.1337], ["H", "4b", 0.1381, 0.3103, 0.5373], ["As", "2a", 0, 0.7126, 0.5623], ["O", "2a", 0, 0.2956, 0.4178], ["O", "2a", 0, 0.6882, 0.9071], ["O", "2a", 0, 0.9068, 0.4947], ["O", "4b", 0.2344, 0.6171, 0.4061]], "relaxed_in": "r²SCAN+U (U = 2.4 eV on Ni)", "starting_structure": "a calculated one from the Open Quantum Materials Database"}, "values": {"mean_charges_e": {"K": 0.87, "Ni": 1.37, "H": 0.63, "As": 2.77, "O": -1.26}, "mean_basin_volumes_Å3": {"K": 20.0, "Ni": 9.0, "H": 1.7, "As": 7.7, "O": 15.0}}, "ground_state": {"method": "r²SCAN+U", "program": "our DFT code", "energy_above_hull_meV_per_atom": 3, "magnetic_order": "antiferromagnetic"}, "run_times": {"this_property": ["Our DFT code, r²SCAN+U single point with Bader charges (20 atoms, 180 k-points, spin-polarised): 70 s on 16 vCPUs (Intel Xeon)."]}}